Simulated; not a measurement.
{"formula": "MnAl2(PO4)2(OH)2·8H2O", "space_group": "P-1", "property": "a calculation that gave no result", "of": {"calculation": "Bader's analysis"}, "method": {"name": "Bader's analysis, for the crystal as relaxed in r²SCAN+U (U = 1.7 eV on Mn)", "program": "dft"}, "notes": ["The remaining notes are on the crystal's structure and ground state.", "In our tests on oxides of divalent Mn or Ni, the gap in r²SCAN with a U was mostly too narrow, by up to 1.8 eV.", "r²SCAN+U can choose the wrong magnetic order, or give one to a crystal that really has none."], "caution": "The crystal's structure or ground state is in some doubt; see the notes after the results.", "structure": {"cell": {"a": 5.234, "b": 6.934, "c": 10.328, "alpha": 96.74, "beta": 101.66, "gamma": 110.38}, "sites": [["Mn", "1a", 0, 0, 0], ["Al", "1f", 0.5, 0, 0.5], ["Al", "1h", 0.5, 0.5, 0.5], ["H", "2i", 0.0855, 0.6537, 0.813], ["H", "2i", 0.09, 0.5769, 0.264], ["H", "2i", 0.1682, 0.6726, 0.5116], ["H", "2i", 0.1941, 0.4059, 0.9505], ["H", "2i", 0.3158, 0.4951, 0.72], ["H", "2i", 0.3055, 0.9306, 0.2064], ["H", "2i", 0.3247, 0.4239, 0.1029], ["H", "2i", 0.3901, 0.3022, 0.6712], ["H", "2i", 0.463, 0.0153, 0.8713], ["P", "2i", 0.0123, 0.9222, 0.6636], ["O", "2i", 0.0848, 0.51, 0.8026], ["O", "2i", 0.0937, 0.905, 0.8123], ["O", "2i", 0.129, 0.2988, 0.4274], ["O", "2i", 0.1872, 0.9579, 0.352], ["O", "2i", 0.2609, 0.331, 0.0155], ["O", "2i", 0.2856, 0.0439, 0.6244], ["O", "2i", 0.3317, 0.9225, 0.1147], ["O", "2i", 0.3559, 0.7095, 0.497], ["O", "2i", 0.4574, 0.4582, 0.682]], "relaxed_in": "r²SCAN+U (U = 1.7 eV on Mn)", "starting_structure": "a calculated one from the Materials Project"}, "ground_state": {"method": "r²SCAN+U", "program": "dft", "energy_above_hull_meV_per_atom": 1, "magnetic_order": "ferromagnetic", "kind_of_order_is_decided_in_this_method": false}, "notes_on_the_results": {"notes": ["The DFT code has no result, since this run didn't finish.", "The remaining notes are on the crystal's structure and ground state.", "The magnetic order is undecided, since the lowest states are too close to rank with confidence.", "The gap depends on the order: in r²SCAN+U and on the same k-points, another state, with opposed spins and no net moment, has a gap that is 0.07 eV wider."]}, "run_times": {"this_calculation": ["r²SCAN+U single point with Bader charges, stopped by an error, 2 runs (41 atoms, 126 k-points, spin-polarised): 1.8 to 2.0 min each on 16 vCPUs (AMD EPYC).", "r²SCAN+U single point with Bader charges, stopped by an error (41 atoms, 126 k-points, spin-polarised): 99 s on 32 vCPUs (AMD EPYC).", "Together these used 1.9 vCPU-hours."]}}